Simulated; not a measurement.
{"formula": "Cs8As2Se", "space_group": "Immm", "property": "relaxed structure and formation energy", "method": {"name": "r²SCAN+rVV10", "program": "dft"}, "notes": ["The hull is built from a list of measured and predicted phases of these elements, in the same method. Most of those were relaxed by a learned potential and then loosely by DFT, which in a few left the potential's cell as it was.", "A label such as Cs1 counts that element's sites, in the structure's order.", "The formation energy is relative to bcc Cs, grey As and trigonal Se.", "Our list of phases has no other structure of this formula, so none was compared."], "caution": "Some of these results are doubtful; see the notes after them.", "values": {"formation_energy_eV_per_atom": -0.695, "energy_above_hull_meV_per_atom": 3, "cohesive_energy_eV_per_atom": 2.06, "band_gap_eV": 0.65, "gap_is_direct": false, "least_direct_gap_eV": 0.9, "density_g_per_cm3": 4.53, "volume_Å3_per_atom": 43.1, "magnetic_order": "none", "dimensions_of_bonding": 3, "is_polar": false, "nearest_neighbours_Å": {"Cs–Se": 3.57, "Cs–As": 3.67, "Cs–Cs": 3.7}, "neighbours": {"Cs1": "2 Se at 3.83 Å, 2 As at 3.85 Å and 7 Cs (1 at 3.96, 2 at 4.02 and 4 at 4.05 Å) [CsSe₂As₂ tetrahedron, angles 104 to 118°]", "Cs2": "8 Cs (2 at 3.70, 4 at 3.84 and 2 at 4.02 Å), 4 As (2 at 3.92 and 2 at 4.34 Å) and 2 Se at 4.43 Å [CsAs₄Se₂ octahedron, uneven bonds, angles 86 to 100°]", "Cs3": "1 Se at 3.57 Å, 3 As (2 at 3.67 and 1 at 3.84 Å) and 3 Cs (1 at 3.70 and 2 at 3.84 Å) [CsSeAs₃ tetrahedron, angles 102 to 119°]", "As": "12 Cs at 3.67 to 4.34 Å", "Se": "12 Cs (4 at 3.57, 4 at 3.83 and 4 at 4.43 Å)"}, "lowest_mixture_of_other_formulas": [{"formula": "Cs3As", "space_group": "P6_3cm", "share_of_atoms": 0.727, "formation_energy_eV_per_atom": -0.464, "structure_is_from": "the Materials Project"}, {"formula": "Cs2Se", "space_group": "Pnma", "share_of_atoms": 0.273, "formation_energy_eV_per_atom": -1.319, "structure_is_from": "the Materials Project"}], "energy_above_that_mixture_meV_per_atom": 3}, "structure": {"cell": {"a": 6.02, "b": 8.684, "c": 18.138}, "sites": [["Cs", "4g", 0, 0.2723, 0], ["Cs", "4i", 0, 0, 0.1795], ["Cs", "8l", 0, 0.2329, 0.3506], ["As", "4j", 0.5, 0, 0.3181], ["Se", "2b", 0, 0.5, 0.5]], "relaxed_in": "r²SCAN+rVV10", "before_relaxation": {"source": "a calculated one from the Alexandria database", "space_group": "Immm", "cell": {"a": 6.159, "b": 8.76, "c": 19.196}, "sites": [["Cs", "4g", 0, 0.2653, 0], ["Cs", "4i", 0, 0, 0.1907], ["Cs", "8l", 0, 0.2364, 0.3538], ["As", "4j", 0.5, 0, 0.3203], ["Se", "2b", 0, 0.5, 0.5]]}}, "notes_on_the_results": {"notes": ["DFT reaches this structure both by itself and after a learned potential has taken the relaxation's first steps. No distortion of lower symmetry was looked for, except any that an order of spins or orbitals brings, so the crystal may be unstable against one.", "With a gap as narrow as this crystal's, r²SCAN+rVV10 can put the wrong valley lowest, as it does in Ge.", "The relaxed crystal is itself among the listed phases, one from Alexandria.", "No moments survive from a start with parallel spins.", "The band gap is indirect, from a point near k = (0.43, 0, 1) to Γ. The least direct gap lies at Γ. Here k is in the reciprocal axes of the conventional cell.", "At its size, the gap in r²SCAN+rVV10 is typically 20 to 40% too narrow, by our tests, and can be under half the real one."], "on_the_method": {"known_error": "On compounds with a large volume per atom in our tests, it missed measured formation enthalpies by 0.06 eV per atom and volumes by 1.7% on average. Its competing phases and elements may have used any of our builds. Put on one zero, their energies agreed within 0.13 meV per atom in nine of ten, but about one magnetic run in fifty ended in another state."}}, "run_times": {"relaxation_and_ground_state": ["The learned potential PET-MAD, first guess at the structure, which DFT may not use (11 atoms): 12 s on 4 vCPUs (Intel Xeon).", "r²SCAN+rVV10 single point, 2 runs (11 atoms, 24 k-points, spin-polarised): 33 to 35 s each on 4 vCPUs (Intel Xeon).", "r²SCAN+rVV10 relaxation, 3 runs (11 atoms): from 12 s (72 k-points, 2 steps) to 21 s (48 k-points, 7 steps) on 16 vCPUs (Intel Xeon), summing to 52 s.", "r²SCAN+rVV10 single point with band energies (11 atoms, 48 k-points, bands at 78 k-points): 9 s on 16 vCPUs (AMD EPYC).", "r²SCAN+rVV10 single point with band energies, 2 runs (11 atoms, 48 k-points): 28 s (bands at 10 k-points) and 29 s (bands at 14 k-points) on 4 vCPUs (Intel Xeon).", "Together these used 25 vCPU-minutes."]}}